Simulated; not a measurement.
{"formula": "Nb6HI11", "space_group": "Pccn", "property": "orbital make-up of the electronic states", "method": {"name": "r²SCAN+rVV10, with Löwdin's projections of the states", "program": "our DFT code", "known_error": "In our tests on 61 crystals, our DFT code and VASP agreed within 0.05 eV on a centre and 1 point on a share nine times in ten, but another choice of orbitals often changes a share by 10 to 60% of itself, and typically moves a centre by 0.1 eV, or by 0.3 for an early metal's d and 0.7 for a metal's p."}, "notes": ["Our DFT code projects the states on free atoms' orbitals, made orthogonal by Löwdin's method, and our own script averages over energy, so counts and shares are approximate.", "A shell's centre is the mean energy of the middle 80% of its filled states, over all its element's atoms, and its marks are the means around their 10% and 90% points. Its count includes its share of the bonds, so a formally empty shell has one too.", "Energies are from the valence-band top, and states are counted down to −12 eV, or −17 for Nb 4d and I 5p. A shell may have gaps between its marks, so its centre is a mean and needn't be a level. Weight in a distant band can pull a mark far out, and the centre too.", "The shares of the highest filled and the lowest empty state are means over any states that are degenerate with them. Those within 0.3 eV can differ, since a flatter band nearby can outweigh that state.", "The rest of the states lies in shells that aren't named, such as most elements' outer s, or in no orbital, as between the atoms. Most metals' empty p shells aren't projected on, so their neighbours' counts and shares take in part of that weight.", "These states are calculated without spin–orbit coupling, which would split I 5p.", "The remaining notes are on the crystal's structure and ground state.", "Without a U, the gap in r²SCAN+rVV10 of a compound with moments on an open d shell can be several times too narrow.", "r²SCAN+rVV10 can choose the wrong magnetic order, or give one to a crystal that really has none."], "values": {"filled_shells": {"Nb 4d": {"electrons_per_atom": 4.3, "centre_eV": -1.88, "lower_mark_eV": -6.0, "upper_mark_eV": -0.2}, "H 1s": {"electrons_per_atom": 1.0, "centre_eV": -7.18, "lower_mark_eV": -7.4, "upper_mark_eV": -4.4}, "I 5p": {"electrons_per_atom": 5.2, "centre_eV": -3.12, "lower_mark_eV": -4.7, "upper_mark_eV": -1.3}}, "shares_within_0.3_eV_of_the_valence_band_top_percent": {"Nb 4d": 73, "I 5p": 25, "the rest": 2}, "shares_within_0.3_eV_of_the_conduction_band_bottom_percent": {"Nb 4d": 82, "I 5p": 15, "the rest": 3}, "shares_of_the_highest_filled_state_percent": {"Nb 4d": 67, "I 5p": 31, "the rest": 2}, "shares_of_the_lowest_empty_state_percent": {"Nb 4d": 84, "I 5p": 12, "the rest": 3}}, "structure": {"cell": {"a": 11.369, "b": 15.472, "c": 13.607}, "sites": [["Nb", "8e", 0.0684, 0.5506, 0.3749], ["Nb", "8e", 0.1015, 0.1043, 0.975], ["Nb", "8e", 0.1346, 0.5496, 0.5815], ["H", "4a", 0, 0, 0], ["I", "4c", 0.25, 0.25, 0.4231], ["I", "8e", 0.0241, 0.1098, 0.7715], ["I", "8e", 0.0948, 0.7143, 0.4771], ["I", "8e", 0.1599, 0.1147, 0.1796], ["I", "8e", 0.1663, 0.6248, 0.1944], ["I", "8e", 0.1963, 0.5037, 0.9348]], "relaxed_in": "r²SCAN+rVV10", "starting_structure": "a measured one, of the deuterated compound, from the Crystallography Open Database"}, "ground_state": {"method": "r²SCAN+rVV10", "program": "our DFT code", "energy_above_hull_meV_per_atom": 0, "magnetic_order": "antiferromagnetic"}, "notes_on_the_results": {"notes": ["The remaining notes are on the crystal's structure and ground state.", "The crystal's relaxation began in space group Pna2_1 with 72 atoms in the primitive cell, and ended within 0.03 Å of the higher symmetry of space group Pccn."]}, "run_times": {"this_property": ["Our DFT code, r²SCAN+rVV10 single point with density of states (72 atoms, 3×3×3 k-mesh, 80-point k-mesh for the density of states, spin-polarised): 3.1 h on 16 vCPUs (Intel Xeon)."]}}